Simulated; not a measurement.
{"formula": "BiCoPaO5", "space_group": "C2/c", "property": "relaxed structure and formation energy", "method": {"name": "r²SCAN+U (U = 2.3 eV on Co)", "program": "dft", "known_error": "On oxides and halides with a U in our tests, it missed measured formation enthalpies by 0.03 eV per atom and volumes by 1% on average."}, "notes": ["A learned potential took the relaxation's first steps, and DFT finished it. No distortion of lower symmetry was looked for, except any that an order of spins or orbitals brings, so the crystal may be unstable against one.", "The values with spin–orbit coupling rest on a further run, with no atom moved and the spins started along c. All the others leave it out. With Pa to Cm we haven't tested the coupling's effect on the formation energy against measurement, and it can differ much between functionals and between programs.", "The hull is built from a list of measured and predicted phases of these elements, in the same method. Most of those were relaxed by a learned potential and then loosely by DFT, which in a few left the potential's cell as it was.", "The energies of the metals with a U, and of O₂, F₂ and Cl₂, each have a shift that is fitted to measured formation enthalpies.", "A label such as O1 counts that element's sites, in the structure's order.", "Our list of phases has no other structure of this formula, so none was compared.", "Few compounds of Pa have been made, so a missing competing phase is likelier than usual.", "Protactinium has no stable isotope, so this crystal is radioactive.", "Its gap is called direct or indirect in the zone of the magnetic cell, which is twice as large as the crystal's primitive cell and folds its bands.", "In our tests on oxides, the gap in r²SCAN with a U missed measured ones by 0.5 eV on average, and was about as often too wide as too narrow.", "With spin–orbit coupling a gap in r²SCAN+U is usually too narrow, so it needn't be nearer the real one than the gap without.", "r²SCAN+U can choose the wrong magnetic order, or give one to a crystal that really has none."], "caution": "Some of these results are doubtful; see the notes after them.", "structure": {"cell": {"a": 6.903, "b": 9.861, "c": 7.783, "beta": 111.52}, "sites": [["Bi", "4e", 0, 0.3682, 0.25], ["Co", "4e", 0, 0.6892, 0.25], ["Pa", "4a", 0, 0, 0], ["O", "4e", 0, 0.0968, 0.25], ["O", "8f", 0.1365, 0.1819, 0.6449], ["O", "8f", 0.1611, 0.4528, 0.9241]], "relaxed_in": "r²SCAN+U (U = 2.3 eV on Co)", "before_relaxation": {"source": "a calculated one from the Alexandria database", "space_group": "C2/c", "cell": {"a": 6.972, "b": 9.862, "c": 7.925, "beta": 112.59}, "sites": [["Bi", "4e", 0, 0.3606, 0.25], ["Co", "4e", 0, 0.6871, 0.25], ["Pa", "4a", 0, 0, 0], ["O", "4e", 0, 0.0953, 0.25], ["O", "8f", 0.133, 0.1862, 0.6411], ["O", "8f", 0.1645, 0.455, 0.9226]]}}, "values": {"formation_energy_eV_per_atom": -2.352, "energy_above_hull_meV_per_atom": 164, "band_gap_eV": 1.96, "gap_is_direct": false, "least_direct_gap_eV": 2.0, "density_g_per_cm3": 7.8, "volume_Å3_per_atom": 15.4, "magnetic_order": "antiferromagnetic", "kind_of_order_is_decided_in_this_method": true, "net_moment_μB_per_formula_unit": 0.0, "formation_energy_with_spin_orbit_eV_per_atom": -2.308, "band_gap_with_spin_orbit_eV": 1.75, "dimensions_of_bonding": 3, "is_polar": false, "nearest_neighbours_Å": {"Co–O": 1.93, "Pa–O": 2.14, "Bi–O": 2.25}, "neighbours": {"Bi": "5 O (2 at 2.25, 2 at 2.39 and 1 at 2.68 Å)", "Co": "4 O (2 at 1.93 and 2 at 1.98 Å) [CoO₄ tetrahedron, angles 90 to 121°]", "Pa": "6 O (2 at 2.14, 2 at 2.17 and 2 at 2.24 Å) [PaO₆ octahedron, angles 80 to 100°]", "O1": "2 Pa at 2.17 Å (128° apart) and 1 Bi at 2.68 Å", "O2": "1 Co at 1.93 Å, 1 Pa at 2.14 Å and 1 Bi at 2.39 Å", "O3": "1 Co at 1.98 Å, 1 Pa at 2.24 Å and 1 Bi at 2.25 Å"}, "shortest_distances_of_other_pairs_Å": {"Bi–Co": 3.17, "Bi–Pa": 3.53, "Co–Pa": 3.63, "Pa–Pa": 3.89}, "lowest_mixture_of_other_formulas": [{"formula": "BiPaO4", "space_group": "R-3m", "share_of_atoms": 0.75, "formation_energy_eV_per_atom": -2.943, "structure_is_from": "our own calculations"}, {"formula": "CoO", "space_group": "P6_3mc", "share_of_atoms": 0.25, "formation_energy_eV_per_atom": -1.233, "structure_is_from": "the Materials Project"}], "energy_above_that_mixture_meV_per_atom": 164}, "notes_on_the_results": {"notes": ["Through its 5 O, Bi shares edges with 1 Co and 2 Pa, and corners with 2 Co and 2 Pa. Through its 4 O, Co shares an edge with 1 Bi, and corners with 2 Bi and 4 Pa. Through its 6 O, Pa shares edges with 2 Bi, and corners with 2 Bi, 4 Co and 2 Pa (Pa–O–Pa 128°).", "The formation energy is relative to rhombohedral Bi, Co's fitted energy, tetragonal Pa and O₂'s fitted energy.", "The CoO in the mixture lies 4 meV per atom below its usual form, which is in space group Fm-3m (COD 1533087).", "Occupations of the d shells' natural orbitals, out of 1 for each spin, with U = 2.3 eV on Co: Co, majority 1.00, 0.99 × 4 and minority 0.99, 0.98, 0.12, 0.11, 0.08.", "The electrons with a U may settle in several states, and this is the lowest that a search found in this cell.", "Its band edges weren't searched for again with spin–orbit coupling, so its gap with that may be too wide."]}, "run_times": {"relaxation_and_ground_state": ["The learned potential PET-OMat, first guess at the structure, which DFT may not use (16 atoms): 9 s on 4 vCPUs (Intel Xeon).", "r²SCAN+U single point, 11 runs: from 34 s (16 atoms, 45 k-points, light settings) to 80 s (16 atoms, 48 k-points, spin-polarised, light settings) on 4 vCPUs (Intel Xeon), summing to 12 min.", "r²SCAN+U single point, 11 runs (spin-polarised): from 12 s to 93 s (both of those: 32 atoms, 24 k-points, light settings) on 16 vCPUs, summing to 8.9 min.", "r²SCAN+U search for the lowest filling of the orbitals, 2 runs (spin-polarised, light settings): 45 s (32 atoms, 6 k-points) and 71 s (16 atoms, 12 k-points) on 4 vCPUs (Intel Xeon).", "r²SCAN+U relaxation (16 atoms, 45 k-points, spin-polarised, 12 steps): 2.6 min on 16 vCPUs (Intel Xeon).", "r²SCAN+U single point with band energies, 3 runs (32 atoms, spin-polarised): from 46 s (12 k-points, bands at 13 k-points) to 81 s (80 k-points, bands at 15 k-points) on 16 vCPUs, summing to 2.9 min.", "r²SCAN+U+SOC single point with band energies (32 atoms, 12 k-points, bands at 13 k-points): 3.2 min on 16 vCPUs (AMD EPYC).", "Together these used 5.6 vCPU-hours."]}}